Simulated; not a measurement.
{"formula": "Ca2Ta2O6F", "space_group": "Fd-3m", "property": "phonon-limited electrical resistivity", "method": {"name": "An attempt at harmonic phonons and their coupling to the electrons by linear response in r²SCAN, without spin–orbit coupling", "program": "dft", "known_error": "In our tests, several metals that have been made had an imaginary phonon in PBEsol, and of the 48 that didn't, three had one in r²SCAN."}, "notes": ["The run wasn't on the structure given, but on the one to which it relaxes again in r²SCAN without moments.", "The remaining notes are on the crystal's structure and ground state.", "Without a U, r²SCAN can turn an insulating oxide or halide with moments into a metal.", "r²SCAN can give a metal moments that are too large, or that the real one lacks, and can choose the wrong order."], "caution": "The crystal's structure or ground state is in some doubt; see the notes after the results.", "values": {"resistivity_300K_microohm_cm": null}, "structure": {"origin_choice": 2, "cell": {"a": 10.333}, "sites": [["Ca", "16c", 0, 0, 0], ["Ta", "16d", 0.5, 0.5, 0.5], ["O", "48f", 0.4166, 0.125, 0.125], ["F", "8a", 0.125, 0.125, 0.125]], "relaxed_in": "r²SCAN", "starting_structure": "a measured one from the Crystallography Open Database"}, "ground_state": {"method": "r²SCAN", "program": "dft", "energy_above_hull_meV_per_atom": 77, "magnetic_order": "ferromagnetic"}, "notes_on_the_results": {"notes": ["No value is given. The ground state has moments, which a run in PBEsol didn't keep, and this calculation is of the crystal without them.", "In r²SCAN it has an imaginary harmonic phonon, of 78.1i meV at Γ. The crystal may distort, or be held by its atoms' own motion, or the functional may be wrong. In that phonon, O has 95% of the atoms' mean square displacement. Of the mean square motion between O and its nearest neighbours (Ta), 4% is along the bonds and the rest across them.", "The remaining notes are on the crystal's structure and ground state.", "The Ta ions lie on a symmetry axis and, by a rough count from the net moment, may have their d level partly filled, and no run started from a Jahn–Teller distortion that alternates from ion to ion. So r²SCAN could have missed a gap that needs such a distortion, or an order of the orbitals or charges."]}, "run_times": {"this_property": ["r²SCAN single point, 2 runs (22 atoms): 6 s (4×4×4 k-mesh) and 13 s (7×7×7 k-mesh) on 4 vCPUs (Intel Xeon).", "r²SCAN relaxation (22 atoms, 5×5×5 k-mesh, 5 steps): 15 s on 16 vCPUs (Intel Xeon).", "r²SCAN DFPT electron–phonon coupling with its ground state, Boltzmann resistivity and Eliashberg equations, stopped early after an imaginary phonon (22 atoms, 4×4×4 k-mesh, 2×2×2 q-mesh): 3.3 min on 60 vCPUs (Intel Xeon).", "Together these used 3.4 vCPU-hours."]}}